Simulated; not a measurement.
{"property": "binding of a point defect to a dislocation", "host": "BAs", "host_structure": "zinc-blende", "dislocation": "30° Shockley partial", "burgers_vector": "1/6⟨112⟩, 1.95 Å long", "line": "⟨110⟩", "glide_plane": "{111}", "core": "B core", "form": "glide set, with its core atoms paired along the line", "defect": "Cd in place of B", "series": ["Substitutes for B, and its vacancy, at the 30° Shockley partial (B core) in BAs, by defect", "Cd in place of B at the dislocations of BAs, by dislocation"], "definition": "The defect's energy in the perfect crystal less that at its best place found at the core, each over the same cell without it, so that a positive value means attraction. The defect is defined by the atoms added and removed, and may take any shape. The main value has the Fermi level at the middle of each method's own gap, and on each side the charge that HSE06 makes stable there, among those found. The cores' own bands keep their filling.", "cell": "A periodic cell of 576 atoms, 13.5 Å long along the line, has two straight dislocations of opposite sign, joined by a ribbon of intrinsic stacking fault. Each lies 16 Å from the nearest other, and the cell was strained to cancel its mean stress, except along the line. The two cores are chemically unlike, and can carry opposite charges, which shifts each one's electrostatic potential. One dislocation takes the defect.", "method": "Plane-wave PAW DFT in our DFT code, at 0 K, with no vibrations or spin–orbit coupling. Every run has a cutoff of 330 eV (the middle of its fade, and below the program's default for many elements), with our DFT code's larger frozen core for As, and Gaussian smearing of 0.01 eV. r²SCAN relaxed the structures, at its own lattice. The values in HSE06 and a dielectric-dependent r²SCAN hybrid (10.7% exact exchange, which is 1/ε∞ in r²SCAN) are single points on those. Each supercell's energy follows our DFT code's search for lower electronic states, magnetic ones included. The reference is a perfect supercell of 576 atoms with the same length along the line. Forces are under 0.02 eV/Å, at the k-point (¼, ¼, ¼). Charged cells have Kumagai and Oba's correction, with r²SCAN's static permittivity (a mean of 9.4), and the two cells are aligned by the potential at the atoms farthest from the cores. A charge counts only where our own test finds its carriers bound to the defect, and not spread through the cell or along a core. A carrier that only a hybrid's own relaxation would trap is missed.", "search": "At the core the learned potential PET-MAD made 62 relaxations, from unlike sites and from random leaps. At each charge of the main search another learned potential relaxed 42 starts. DFT relaxed 18 structures: the lowest of those and some sites picked for their strain or bonding, and at other charges its own lowest and some with a bond opened. The perfect crystal was searched likewise, with 7 in DFT.", "known_errors": "This kind of calculation missed its small check against measurements. In Si, r²SCAN binds neutral O 44% and neutral B 90% more strongly than measured, and neutral Au 53% more weakly, though measurements average over sites. A weaker check of sites, mostly against images of nitride alloys, passed with 9 of 10: in eight cases in GaN, AlN and diamond (four from one experiment) r²SCAN puts the solute on the observed side of the core, as its size alone would, and in GaN it picks the dislocation that gathers more Al, but not the one that gathers more Mg. Binding energies in other hosts, and the charge levels, are unchecked. In 15 repeats, a cell with 1.8 times the atoms changed r²SCAN's binding by 0.025 eV (3%) on average, and by up to 0.08 eV (20%) for a charged dopant in GaAs. In 5, a longer line changed it by 0.016 eV (1%) on average. In 29 random cases, two searches from different seeds, one twice as wide and neither with exchanges of atoms, gave main values within 0.05 eV in 25. For a vacancy and an interstitial in SiC they differed by 0.6 and 0.7 eV (19 and 66%). In 6 cases the energy at some charge differed by over 0.1 eV, so the other charges and the levels are less sure. On 67 bindings in 14 semiconductors, r²SCAN in VASP differed by 0.024 eV (2%) on average, and at most by 0.18 eV (43%), for Cu in InP. That leaves out five in which VASP ended in another spin state, and those in which it gave no value. In 58 tests of r²SCAN, PBEsol and RPBE on small cells, these settings gave forces within 0.5% of those at 600 eV with the default cores.", "doubts": ["A charged defect's binding here includes the electrostatic potential of a charged line, which depends on the distance to the other core, and in a real crystal on its screening.", "Some of these results are doubtful; see the notes after them."], "charge": {"at_the_core": -1, "in_the_perfect_crystal": -1}, "binding_energy_eV": {"r²SCAN": 1.03, "HSE06": 1.03, "dielectric-dependent r²SCAN hybrid": 1.04}, "agreement": "All find attraction. They span 0.01 eV, or 1% of their mean size.", "by_charge": {"+3": {"r²SCAN at the core": "leaves holes in a band", "r²SCAN in the perfect crystal": "leaves holes in a band"}, "+2": {"r²SCAN at the core": "not calculated", "r²SCAN in the perfect crystal": "leaves holes in a band"}, "+1": {"r²SCAN at the core": "4 As at 2.43–2.48 Å, 0.0 μB", "r²SCAN in the perfect crystal": "4 As at 2.39–2.41 Å, 0.0 μB", "binding_eV": {"r²SCAN": 1.59, "HSE06": 1.77}}, "0": {"r²SCAN at the core": "4 As at 2.43–2.47 Å, 1.0 μB", "r²SCAN in the perfect crystal": "4 As at 2.39–2.41 Å, 1.0 μB", "binding_eV": {"r²SCAN": 1.41, "HSE06": 1.5}}, "−1": {"r²SCAN at the core": "4 As at 2.42–2.44 Å, 0.0 μB", "r²SCAN in the perfect crystal": "4 As at 2.39 Å, 0.0 μB", "binding_eV": {"r²SCAN": 1.03, "HSE06": 1.03}}}, "charge_levels": {"about": "Transitions between the charges that count, in eV above the perfect crystal's valence edge, so with no shallow, hydrogen-like ones. HSE06 has only the charges that r²SCAN makes stable in or near its gap, at the core or in the crystal. The core's are given only within the window in which the clean core stays neutral, as judged by the clean array's bands and by opening a bond to trap two carriers.", "r²SCAN": {"crystal's_gap": 1.4, "in_the_perfect_crystal": {"0/−1": 0.16}, "window": [0.11, 0.7], "at_the_core": {"0/−1": 0.54}, "binding_eV_with_the_Fermi_level_at_the_window's_ends": [1.44, 1.03]}, "HSE06": {"crystal's_gap": 1.84, "in_the_perfect_crystal": {"0/−1": 0.25}, "window": [0.12, 1.16], "at_the_core": {"+1/0": 0.24, "0/−1": 0.72}, "binding_eV_with_the_Fermi_level_at_the_window's_ends": [1.62, 1.03]}}, "by_place": {"about": "r²SCAN's binding at each unlike place that it relaxed, with the charge −1 there and in the perfect crystal.", "columns": ["x from the core's middle (Å)", "y", "the clean site's volume (% over the crystal's)", "nearest atoms", "binding (eV)"], "rows": [[1.5, -2.5, 6.6, "4 As at 2.42–2.44 Å", 1.03], [1.5, -2.5, 5.1, "4 As at 2.42–2.43 Å", 0.9], [-1.4, -2.4, 4.7, "4 As at 2.42–2.45 Å", 0.8], [0.2, 0.3, -8.0, "1 B + 3 As at 2.26–2.47 Å", 0.22], [-8.7, 8.5, 0.0, "4 As at 2.39 Å", 0.01, "between the dislocations"]]}, "structures_in_r²SCAN": {"about": "Of the main states. Atoms are given in Å from the guest, with z along the line, and at the core y normal to {111}. The crystal's nearest neighbours are 2.07 Å apart. A Löwdin charge depends on its basis, and suits only a comparison of the two places.", "clean_core": {"period_ang": 6.77, "in_6.77_ang_of_line": {"rings_of_3_4_5_or_7_atoms": {"5": 3}, "atoms_without_their_four_usual_neighbours": {"B bonded to 3 As and 1 B": 2}}, "shortest_and_longest_bonds_ang": {"B–As": [2.0, 2.19], "B–B": [1.82, 1.82]}, "least_and_greatest_bond_angle_deg": [87, 130]}, "at_the_core": {"ang_from_the_core's_middle": 2.9, "side": "away from the extra half-plane (stretched)", "clean_site's_Voronoi_volume_percent_over_the_crystal's": 6.6, "clean_site's_neighbours": {"As": 4}, "electron's_potential_energy_at_the_clean_site_over_the_far_atoms'_eV": -0.07, "nearest_atoms": "4 As at 2.42–2.44 Å", "ang_off_its_site": 0.13, "host_atoms_that_moved_over_0.3_bonds": 0, "Lowdin_charge_e": 1.32, "moment_added_to_the_cell_muB": 0.0, "charge_correction_eV": 0.09, "atoms": ["Cd 0.00 0.00 0.00", "As 0.32 2.34 0.52", "As -2.25 -0.76 -0.47", "As 1.24 -0.87 -1.90", "As 1.29 -0.82 1.90", "B -3.04 -0.01 1.23", "B 1.28 2.80 -1.29", "B 0.19 -0.03 3.44", "B 0.17 -0.05 -3.44", "B -1.98 -2.82 -0.33", "B 1.12 -2.86 1.66", "B 3.16 -0.09 -1.64", "B 1.11 -2.90 -1.82", "As -1.87 -0.67 3.01", "B -1.43 3.02 1.45", "B 3.20 -0.08 1.83", "As 0.40 2.03 -3.07"]}, "in_the_perfect_crystal": {"nearest_atoms": "4 As at 2.39 Å", "ang_off_its_site": 0.01, "host_atoms_that_moved_over_0.3_bonds": 0, "Lowdin_charge_e": 1.34, "moment_added_to_the_cell_muB": 0.0, "charge_correction_eV": 0.09, "atoms": ["Cd 0.00 0.00 0.00", "As 1.14 -0.81 1.94", "As 1.14 -0.81 -1.94", "As -2.25 -0.81 0.00", "As 0.01 2.39 0.00", "B 0.03 -0.02 -3.45", "B 0.03 -0.02 3.45", "B -3.01 -0.02 -1.72", "B -3.01 -0.02 1.72", "B -0.98 2.84 -1.72", "B -0.98 2.84 1.72", "B -2.01 -2.83 0.00", "B 2.00 2.84 0.00", "B 3.01 -0.02 -1.74", "B 1.02 -2.83 -1.74", "B 1.02 -2.83 1.75", "B 3.01 -0.02 1.75"]}}, "notes_on_the_results": {"doubts": ["In r²SCAN the clean cell would itself take up charge at that Fermi level, so the neutral line isn't the true reference there."]}, "run_times": ["r²SCAN relaxation of the host alone in the dipole's cell, with a search for lower electronic states, in our DFT code (576 atoms): 33 s on one H100.", "a search of a defect's sites and shapes, with the learned potential PET-MAD, 2 runs (576 atoms): 175 to 361 s each on 16 vCPUs (AMD EPYC, Intel Xeon).", "r²SCAN relaxation of the defect in the dipole's cell, with a search for lower electronic states, in our DFT code, 18 runs (576 atoms): 21 to 56 s each on one H100.", "relaxations with a learned potential, and not DFT, 9 runs (576 atoms): 3 to 8 s each on one shared H100.", "HSE06 single point of the defect in the dipole's cell, with a search for lower electronic states, in our DFT code, 3 runs (576 atoms): 36 to 39 s each on one H100.", "HSE06 single point of the host alone in the dipole's cell, with a search for lower electronic states, in our DFT code (576 atoms): 39 s on one H100.", "r²SCAN relaxation of carriers that the clean core traps, in the dipole's cell, with a search for lower electronic states, in our DFT code, 2 runs (576 atoms): 32 to 42 s each on one H100.", "dielectric-dependent r²SCAN hybrid single point of the defect in the dipole's cell, with a search for lower electronic states, in our DFT code (576 atoms): 48 s on one H100.", "dielectric-dependent r²SCAN hybrid single point of the host alone in the dipole's cell, with a search for lower electronic states, in our DFT code (576 atoms): 48 s on one H100.", "r²SCAN relaxation of the host alone in the perfect supercell, with a search for lower electronic states, in our DFT code (576 atoms): 20 s on one H100.", "r²SCAN relaxation of the defect in the perfect supercell, with a search for lower electronic states, in our DFT code, 7 runs (576 atoms): 20 to 45 s each on one H100.", "HSE06 single point of the defect in the perfect supercell, with a search for lower electronic states, in our DFT code, 3 runs (576 atoms): 38 to 77 s each on one H100.", "HSE06 single point of the host alone in the perfect supercell, with a search for lower electronic states, in our DFT code (576 atoms): 38 s on one H100.", "dielectric-dependent r²SCAN hybrid single point of the defect in the perfect supercell, with a search for lower electronic states, in our DFT code (576 atoms): 48 s on one H100.", "dielectric-dependent r²SCAN hybrid single point of the host alone in the perfect supercell, with a search for lower electronic states, in our DFT code (576 atoms): 47 s on one H100."]}